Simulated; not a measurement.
{"material": "amorphous SiO₂/largely crystalline HfO₂ with an oxide layer of 75% Ga and 25% Sc", "family": "dipole layers between amorphous silica and largely crystalline hafnia", "design": {"dopant": "Sc", "codopant": "Ga", "share": 75}, "added_cations_1e14_per_cm2": {"Ga": 5.44, "Sc": 1.81}, "method": "Learned potentials made this structure. NEP89 quenched the two films, and PET-MAD relaxed them, and then, with every mass set to 25 u, melted the middle of the stack at 5000 K, held it at 3200 K for 4.5 ps, cooled it to 1400 K in 9 ps and then to 100 K, and relaxed it. r²SCAN at 500 eV (PAW, Γ point, dipole correction) then relaxed it for up to 12 steps, towards 0.12 eV/Å. Atoms tagged 0 stayed where the potentials put them, and those tagged 2 moved as one body. The undoped stacks' and crystalline oxides' values were calculated beforehand in the DFT code, with the same PAW files. A threshold shift is the vacuum step of a blank, which is the same stack with a layer of HfO₂, less this stack's.", "check_against_measurements": "This method missed its check: for six elements, differences between mean shifts were 0.32 V off, where 0.25 was allowed and predicting no change gives 0.44. That supports a large change's direction, and not its size. The other quantities are unchecked. No measured shift was compared for Ga. Measured with Sc alone, in other stacks: −0.05 V for a whole film of its oxide, with fixed charge taken out (Adachi et al., ECS Transactions 11(4), 157, 2007).", "limits": "There is no silicon channel, gate metal or fixed charge, and the layer was put at the interface by hand. The potentials have no explicit long-range electrostatics. PET-MAD's energies favour large dipoles more than r²SCAN's do, so it probably exaggerates differences between layers. The slab's free faces can set its gap. The melt's height is fixed by an assumed volume for each oxide, which the added thickness mostly repeats.", "note": "This is one small glass. Its step scatters from glass to glass by 0.6 to 1.2 V, depending on the layer, so only the mean of many is a prediction. A state's shares are as the DFT code divides it among the atoms, and another division would give other shares.", "zero_of_the_shifts": "The blank only adds HfO₂ to HfO₂, which should shift nothing, yet its vacuum step lies 0.26 ± 0.05 V from that of the stack with no layer, for an unknown cause. So the zero of these shifts is unsure by about that much, and those from the blank were mostly more negative than the measured ones.", "threshold_shift_of_all_cells_V": {"mean": 0.043, "standard_error": 0.068, "cells": 127, "mean_from_the_stack_with_no_layer": 0.308}, "r2SCAN": {"vacuum_step_hafnia_less_silica_eV": -1.331, "slab_gap_eV": 4.078, "highest_filled_state_shares": {"Si": 0.0, "O": 0.95, "Hf": 0.04, "Ga": 0.01, "Sc": 0.0}, "lowest_empty_state_shares": {"Si": 0.02, "O": 0.48, "Hf": 0.18, "Ga": 0.26, "Sc": 0.06}, "threshold_shift_V": -0.761, "largest_force_left_eV_per_angstrom": 0.063, "dopants": {"Ga": {"effective_coordination_number": 4.2, "oxygen_bond_angstrom": 1.885, "share_of_its_oxygens_on_Si": 0.36, "share_of_its_oxygens_on_Hf": 0.64}, "Sc": {"effective_coordination_number": 5.17, "oxygen_bond_angstrom": 2.102, "share_of_its_oxygens_on_Si": 0.33, "share_of_its_oxygens_on_Hf": 0.58}}, "Si_O_Si_bridges": 43, "oxygens_on_one_Si": 10, "O_O_bonds": 0}, "structure_from_the_learned_potentials": {"cell_angstrom": [10.5, 10.5, 29.0], "elements": "Si O Si Si Si O O O O Si O O Si O O O O O Si O O Si O O Si Si O Si O Si O O O O Si O O Si O Si O O O Si Si O Si Si Si O Si O O O Si O O O O O O O O Si O O O O O Si O O O Hf Hf Hf Hf Hf Hf O Hf O Hf O O O O O Hf Hf O O O O Hf O O O Hf O O O O O Hf O O O O Hf Hf Hf Hf O O O O O O O O Hf O Hf O O O Hf O O O O Hf O O O O Hf O Hf O O Hf O O Ga O Ga O Sc O O O Ga O O Ga O Ga Ga O O Sc O", "tags": "11110110001110111110001100100110001001000111100100111100011001000011011112122121111121212221122221111212121121221211221111211221112211222222122211111111111111111111", "positions_angstrom": [[9.36, 8.658, 12.059], [9.419, 10.234, 12.419], [6.569, 7.697, 12.013], [2.661, 7.896, 9.499], [8.864, 7.868, 6.534], [8.46, 2.135, 12.745], [2.083, 7.629, 10.953], [5.533, 2.681, 6.872], [7.373, 4.471, 6.232], [2.384, 2.802, 9.087], [0.179, 8.051, 12.7], [9.23, 3.912, 10.513], [5.41, 4.788, 11.848], [10.433, 10.126, 8.763], [4.718, 0.124, 11.147], [9.126, 1.441, 9.956], [9.225, 8.303, 10.459], [3.189, 1.624, 9.853], [8.048, 7.547, 9.614], [9.747, 3.645, 5.583], [7.304, 3.575, 8.676], [9.928, 2.061, 5.963], [5.991, 6.237, 12.415], [1.428, 5.771, 12.751], [4.35, 5.27, 8.992], [6.373, 3.944, 7.382], [3.314, 9.378, 9.414], [0.784, 9.171, 7.75], [3.167, 4.187, 8.872], [10.184, 5.888, 16.187], [2.266, 3.908, 14.898], [6.188, 0.344, 5.853], [8.029, 0.079, 7.698], [1.421, 7.861, 8.436], [10.163, 2.603, 10.505], [2.064, 2.247, 7.624], [4.922, 0.519, 8.206], [6.936, 2.396, 13.167], [10.311, 8.581, 6.613], [8.949, 4.845, 6.364], [3.718, 6.763, 9.071], [2.745, 7.929, 13.46], [8.008, 7.993, 12.708], [8.506, 4.548, 9.232], [4.08, 0.282, 9.63], [1.906, 10.106, 7.067], [2.13, 1.106, 6.491], [9.782, 1.239, 12.862], [5.07, 1.144, 6.706], [5.334, 5.141, 7.723], [5.045, 10.345, 12.719], [4.084, 10.237, 14.04], [5.538, 8.74, 12.756], [8.009, 5.956, 9.823], [7.746, 10.481, 6.093], [3.649, 1.097, 5.907], [9.071, 6.394, 5.859], [5.302, 4.967, 10.254], [6.411, 3.565, 12.201], [9.815, 1.931, 7.592], [0.899, 1.515, 5.492], [6.224, 0.899, 13.067], [9.45, 4.824, 7.921], [9.256, 0.728, 8.531], [8.181, 7.773, 8.019], [7.981, 8.925, 5.653], [3.986, 4.395, 12.402], [8.93, 1.79, 16.425], [8.751, 1.072, 5.376], [1.62, 7.342, 12.483], [6.674, 8.006, 10.411], [0.962, 3.098, 9.725], [2.194, 8.925, 19.105], [7.029, 9.101, 23.195], [5.489, 7.43, 17.713], [8.779, 6.516, 22.096], [5.277, 1.265, 22.094], [3.412, 5.094, 19.458], [5.277, 6.514, 22.098], [5.206, 6.252, 19.939], [6.855, 4.804, 19.443], [1.801, 9.78, 16.125], [8.796, 2.273, 18.416], [3.941, 8.686, 16.52], [1.776, 10.396, 23.565], [0.014, 0.742, 18.192], [0.032, 5.108, 21.617], [3.545, 6.472, 17.761], [0.028, 9.103, 23.196], [1.777, 6.515, 22.101], [0.025, 10.357, 21.612], [3.458, 0.99, 18.076], [1.837, 3.704, 19.808], [3.526, 10.352, 21.61], [0.028, 3.851, 23.198], [7.029, 2.378, 21.806], [1.776, 2.701, 23.622], [5.044, 3.697, 19.485], [5.316, 2.105, 18.211], [6.891, 2.665, 14.735], [6.999, 3.205, 17.976], [8.779, 7.952, 23.623], [6.682, 5.897, 17.827], [5.277, 10.393, 23.567], [7.209, 9.954, 19.496], [0.029, 7.634, 21.806], [0.02, 3.349, 18.131], [7.04, 0.711, 17.918], [8.776, 10.394, 23.571], [3.676, 10.181, 19.583], [8.779, 1.266, 22.096], [3.528, 9.101, 23.194], [0.282, 9.847, 19.54], [1.778, 7.955, 23.625], [5.37, 0.972, 19.924], [3.863, 5.955, 14.953], [7.03, 10.351, 21.61], [3.527, 7.627, 21.809], [5.3, 8.99, 19.119], [8.764, 6.292, 19.991], [5.127, 1.113, 16.267], [7.199, 1.028, 15.828], [0.028, 2.385, 21.803], [1.742, 2.273, 18.349], [0.004, 1.424, 14.301], [7.029, 7.628, 21.807], [8.775, 5.143, 23.568], [1.999, 8.065, 17.243], [8.61, 1.008, 19.989], [8.692, 3.802, 19.781], [5.278, 2.701, 23.62], [3.524, 5.1, 21.614], [0.001, 4.852, 19.541], [1.385, 1.864, 16.366], [7.026, 5.102, 21.612], [3.527, 2.378, 21.807], [5.276, 5.142, 23.57], [3.527, 3.85, 23.198], [8.78, 2.702, 23.624], [1.775, 1.267, 22.092], [8.953, 8.984, 19.86], [5.278, 7.952, 23.621], [7.028, 3.849, 23.196], [1.778, 5.144, 23.577], [1.81, 0.872, 20.0], [9.036, 7.489, 18.595], [10.044, 4.466, 15.468], [2.912, 5.094, 16.299], [0.297, 1.988, 11.851], [4.373, 7.892, 14.524], [8.361, 9.917, 15.425], [9.834, 5.889, 17.807], [1.319, 6.338, 16.275], [2.843, 5.05, 13.585], [7.55, 8.389, 17.837], [6.14, 7.735, 15.704], [7.896, 8.189, 15.868], [1.676, 6.22, 19.904], [3.612, 0.023, 15.914], [0.65, 3.059, 15.187], [3.163, 3.829, 17.643], [0.048, 8.51, 17.888], [10.477, 0.341, 16.131], [9.283, 7.071, 15.574]]}, "structure_after_r2SCAN": {"cell_angstrom": [10.5, 10.5, 29.0], "elements": "Si O Si Si Si O O O O Si O O Si O O O O O Si O O Si O O Si Si O Si O Si O O O O Si O O Si O Si O O O Si Si O Si Si Si O Si O O O Si O O O O O O O O Si O O O O O Si O O O Hf Hf Hf Hf Hf Hf O Hf O Hf O O O O O Hf Hf O O O O Hf O O O Hf O O O O O Hf O O O O Hf Hf Hf Hf O O O O O O O O Hf O Hf O O O Hf O O O O Hf O O O O Hf O Hf O O Hf O O Ga O Ga O Sc O O O Ga O O Ga O Ga Ga O O Sc O", "tags": "11110110001110111110001100100110001001000111100100111100011001000011011112122121111121212221122221111212121121221211221111211221112211222222122211111111111111111111", "positions_angstrom": [[9.276, 8.573, 12.043], [9.399, 10.136, 12.418], [6.471, 7.635, 11.992], [2.65, 7.886, 9.499], [8.864, 7.868, 6.534], [8.307, 1.989, 12.715], [2.041, 7.592, 10.935], [5.533, 2.681, 6.872], [7.373, 4.471, 6.232], [2.384, 2.802, 9.087], [0.053, 7.858, 12.647], [9.237, 3.903, 10.509], [5.339, 4.72, 11.865], [10.433, 10.126, 8.763], [4.729, 0.121, 11.138], [9.101, 1.429, 9.957], [9.142, 8.31, 10.434], [3.205, 1.629, 9.849], [7.988, 7.525, 9.6], [9.747, 3.645, 5.583], [7.304, 3.575, 8.676], [9.928, 2.061, 5.963], [5.885, 6.185, 12.43], [1.37, 5.612, 12.599], [4.35, 5.27, 8.992], [6.373, 3.944, 7.382], [3.297, 9.375, 9.441], [0.784, 9.171, 7.75], [3.167, 4.187, 8.872], [9.917, 5.774, 16.168], [2.039, 3.811, 14.865], [6.188, 0.344, 5.853], [8.029, 0.079, 7.698], [1.421, 7.861, 8.436], [10.144, 2.579, 10.521], [2.064, 2.247, 7.624], [4.922, 0.519, 8.206], [6.813, 2.33, 13.179], [10.311, 8.581, 6.613], [8.949, 4.845, 6.364], [3.718, 6.763, 9.071], [2.575, 7.787, 13.454], [7.908, 7.934, 12.68], [8.509, 4.539, 9.231], [4.076, 0.278, 9.626], [1.906, 10.106, 7.067], [2.13, 1.106, 6.491], [9.664, 1.16, 12.849], [5.07, 1.144, 6.706], [5.334, 5.141, 7.723], [4.932, 10.271, 12.718], [3.893, 10.129, 13.968], [5.427, 8.672, 12.724], [7.99, 5.938, 9.821], [7.746, 10.481, 6.093], [3.649, 1.097, 5.907], [9.071, 6.394, 5.859], [5.255, 4.937, 10.275], [6.346, 3.49, 12.176], [9.815, 1.931, 7.592], [0.899, 1.515, 5.492], [6.095, 0.81, 13.191], [9.45, 4.824, 7.921], [9.256, 0.728, 8.531], [8.181, 7.773, 8.019], [7.981, 8.925, 5.653], [3.94, 4.287, 12.452], [8.646, 1.666, 16.416], [8.751, 1.072, 5.376], [1.512, 7.199, 12.416], [6.591, 7.942, 10.388], [0.971, 3.037, 9.768], [1.915, 8.78, 19.053], [6.695, 8.909, 23.188], [5.21, 7.312, 17.649], [8.445, 6.325, 22.089], [4.942, 1.073, 22.086], [3.096, 4.956, 19.448], [4.943, 6.323, 22.09], [4.878, 6.074, 19.947], [6.525, 4.649, 19.421], [1.552, 9.707, 16.105], [8.479, 2.131, 18.412], [3.676, 8.55, 16.435], [1.442, 10.204, 23.557], [-0.294, 0.597, 18.188], [-0.302, 4.916, 21.609], [3.252, 6.372, 17.748], [-0.306, 8.912, 23.188], [1.443, 6.323, 22.093], [-0.31, 10.166, 21.604], [3.168, 0.86, 18.086], [1.532, 3.549, 19.824], [3.192, 10.161, 21.602], [-0.306, 3.66, 23.19], [6.695, 2.186, 21.798], [1.441, 2.51, 23.614], [4.713, 3.533, 19.462], [5.009, 1.951, 18.204], [6.735, 2.639, 14.737], [6.683, 3.059, 17.965], [8.445, 7.761, 23.616], [6.36, 5.759, 17.816], [4.943, 10.202, 23.559], [6.909, 9.812, 19.47], [-0.305, 7.442, 21.798], [-0.29, 3.195, 18.162], [6.73, 0.562, 17.872], [8.442, 10.202, 23.563], [3.38, 10.03, 19.575], [8.445, 1.074, 22.088], [3.194, 8.909, 23.187], [-0.011, 9.685, 19.511], [1.443, 7.763, 23.617], [5.066, 0.805, 19.916], [3.657, 5.838, 14.969], [6.696, 10.159, 21.603], [3.193, 7.436, 21.801], [5.003, 8.846, 19.063], [8.449, 6.142, 19.971], [4.827, 1.026, 16.218], [6.922, 0.934, 15.779], [-0.307, 2.194, 21.795], [1.438, 2.134, 18.372], [-0.186, 1.342, 14.313], [6.694, 7.436, 21.799], [8.44, 4.952, 23.56], [1.737, 7.956, 17.193], [8.271, 0.853, 19.974], [8.362, 3.656, 19.768], [4.944, 2.51, 23.612], [3.19, 4.909, 21.607], [-0.321, 4.704, 19.535], [1.091, 1.785, 16.391], [6.691, 4.91, 21.604], [3.193, 2.187, 21.799], [4.942, 4.951, 23.562], [3.192, 3.658, 23.19], [8.445, 2.51, 23.616], [1.441, 1.075, 22.085], [8.658, 8.837, 19.83], [4.944, 7.761, 23.613], [6.694, 3.658, 23.188], [1.443, 4.953, 23.569], [1.498, 0.693, 19.996], [8.754, 7.344, 18.582], [9.802, 4.359, 15.438], [2.654, 4.989, 16.286], [0.196, 1.966, 11.899], [4.211, 7.753, 14.472], [8.096, 9.823, 15.397], [9.541, 5.749, 17.782], [1.045, 6.225, 16.252], [2.714, 4.919, 13.567], [7.278, 8.25, 17.812], [5.918, 7.643, 15.668], [7.672, 8.096, 15.86], [1.347, 6.067, 19.895], [3.364, -0.106, 15.828], [0.426, 2.971, 15.173], [2.828, 3.729, 17.643], [-0.23, 8.373, 17.843], [10.201, 0.254, 16.131], [9.027, 6.955, 15.54]]}, "run_times": ["melt and quench of 2 cells with the learned potential PET-MAD, 64 runs (164 atoms): 2,055 to 5,384 s each on 4 vCPUs (AMD EPYC, Intel Xeon).", "r²SCAN relaxation, 128 runs (164 atoms): 103 to 858 s each on 16 vCPUs (AMD EPYC, Intel Xeon).", "HSE06 single point, 4 runs (164 atoms): 388 to 704 s each on 16 vCPUs (AMD EPYC, Intel Xeon)."]}